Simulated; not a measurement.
{"formula": "BaYAgTe3", "space_group": "P2_1/m", "property": "Bader charges", "method": {"name": "r²SCAN+rVV10, with Bader's analysis of the density", "program": "our DFT code", "known_error": "In our tests on over 100 crystals, our DFT code's and VASP's mean charges of an element differed by 0.01 e in the median, and by about 0.3 e at most, in perchlorates, where our DFT code's match a calculation with all the electrons."}, "notes": ["Sites are numbered by element in the order of the structure's list, and are given only where an element's atoms differ by 0.05 e or more.", "A Bader charge is not an oxidation state: in a salt it's usually smaller, and in an alloy it also counts how the atoms share the space.", "Our own script averages the atoms' charges, and gives any maximum of the density on a bond between two like atoms of a non-metal or metalloid to those atoms.", "The values leave out spin–orbit coupling.", "The remaining notes are on the crystal's structure and ground state.", "r²SCAN+rVV10 puts Cu's and Ag's filled d levels too high, so such a compound's gap is typically 0.6 to 1.1 eV too narrow, and can close.", "With spin–orbit coupling a gap in r²SCAN+rVV10 is usually too narrow, so it needn't be nearer the real one than the gap without."], "values": {"mean_charges_e": {"Ag": 0.05, "Ba": 1.41, "Y": 1.87, "Te": -1.11}, "charges_of_unlike_sites_e": {"Te1": -1.17, "Te2": -1.3, "Te3": -0.86}, "mean_basin_volumes_Å3": {"Ag": 21.4, "Ba": 28.6, "Y": 16.4, "Te": 44.3}}, "structure": {"cell": {"a": 9.16, "b": 4.489, "c": 10.048, "beta": 105.24}, "sites": [["Ag", "2e", 0.0786, 0.25, 0.0837], ["Ba", "2e", 0.1991, 0.25, 0.7506], ["Y", "2e", 0.6776, 0.25, 0.6593], ["Te", "2e", 0.1018, 0.25, 0.3715], ["Te", "2e", 0.5543, 0.25, 0.3409], ["Te", "2e", 0.7506, 0.25, 0.9733]], "relaxed_in": "r²SCAN+rVV10", "starting_structure": "a calculated one from the Alexandria database"}, "ground_state": {"method": "r²SCAN+rVV10", "program": "our DFT code", "energy_above_hull_meV_per_atom": 8, "magnetic_order": "none"}, "notes_on_the_results": {"notes": ["The remaining notes are on the crystal's structure and ground state.", "The crystal lies 8 meV per atom above another structure of this formula, a measured one (COD 1509226) in space group Cmcm."]}, "run_times": {"this_property": ["Our DFT code, r²SCAN+rVV10 single point with Bader charges (12 atoms, 100 k-points): 20 s on 16 vCPUs (AMD EPYC)."]}}